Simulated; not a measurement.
{"formula": "K2TlTe2", "space_group": "Ibam", "property": "optical response and colour of a metal", "method": {"name": "r²SCAN+rVV10", "program": "dft", "known_error": "In our tests on 21 metals, its reflectance near 633 nm missed the measured one by 4 percentage points in the median, but by 19 to 28 in copper, TiN and AuAl₂, and in an earlier test by 38 in VN."}, "notes": ["The spectrum is that of independent particles, without local fields or spin–orbit coupling. The free electrons' damping isn't calculated, but taken as 0.1 eV. The transitions between bands are smeared by 0.1 eV, and their lifetimes, which would smooth peaks and dips, are left out.", "A reflectance is a flat surface's at normal incidence, and the colour is that of its mirror reflection in daylight. They and ε are means over polarisations. The film is free-standing and has that mean ε, and the sunlight is AM1.5G. The sphere is far smaller than the wavelength, and a value for a range is a mean over photon energy. The dip is the lowest clear local minimum from 390 to 750 nm, and its place is only rough.", "The lowest plasmon is taken as the first energy at which ε₁ rises through zero with an ε₂ under 2, or under 5 if that zero is sharp. The strongest peak of energy loss can lie far higher."], "values": {"unscreened_plasma_energy_of_free_electrons_eV": 1.22, "least_unscreened_plasma_energy_over_polarisations_eV": 0.62, "polarisation_of_plasmon_and_onset": "along c", "lowest_plasmon_eV": 0.83, "interband_onset_eV": null, "width_of_clear_window_above_plasmon_eV": 0.41, "reflectance_percent": {"450 nm": 25, "550 nm": 20, "633 nm": 27, "650 nm": 26}, "permittivity_at_633_nm": {"ε1": 4.0, "ε2": 4.7}, "dip_in_reflectance": {"wavelength_nm": 530, "reflectance_percent": 19}, "interband_ε2": {"0.5 eV": 4.4, "0.75 eV": 0.91, "1 eV": 0.01, "1.25 eV": 1.1, "1.5 eV": 4.5, "2 eV": 4.2, "3 eV": 4.6, "5 eV": 8.1}, "colour_CIELAB": {"L*": 55, "a*": 10, "b*": -1, "C*": 10}, "sunlight_absorbed_by_an_opaque_piece_percent": 75, "daylight_through_a_10_nm_film_percent": 70, "width_of_hyperbolic_range_eV": 0.24, "absorption_of_a_small_sphere_in_water_um2_per_um3": {"400 to 700 nm": 12, "700 to 1350 nm": 3.0}, "mean_interband_ε2_from_800_to_2500_nm": 1.8}, "structure": {"cell": {"a": 7.683, "b": 14.293, "c": 7.262}, "sites": [["K", "8j", 0.1818, 0.3632, 0], ["Tl", "4a", 0, 0, 0.25], ["Te", "8j", 0.2268, 0.1212, 0]], "relaxed_in": "r²SCAN+rVV10", "starting_structure": "a calculated one from the Alexandria database"}, "ground_state": {"method": "r²SCAN+rVV10", "program": "dft", "energy_above_hull_meV_per_atom": 65, "magnetic_order": "none"}, "notes_on_the_results": {"notes": ["The free electrons' plasma energy is 1.22 eV (0.7 along a, 0.6 along b and 1.9 along c). The plasmon is given for light polarised along c, where the crystal conducts best. With the transitions between bands, the lowest plasmon lies at 0.83 eV, where that polarisation's ε₁ rises through zero and ε₂, with the free electrons' part, is 0.95. By axis, the lowest plasmons are: none under 8 eV (a zero at 0.21 eV is too damped) along a, 6.63 eV (a zero at 0.18 eV is too damped) along b and 0.83 eV along c.", "Up to 8 eV, the mean ε₂ of the transitions between bands has local peaks of 7.0 at 1.7 eV, 5.1 at 2.8 eV and 12 at 4.7 eV. For light polarised along c, the ε₂ of the transitions between bands is already over 1 at 0.3 eV, the lowest energy that is looked at, so no onset is given. But it falls under 1 higher up. Counting only energies below 5 eV, it stays there longest from 0.77 eV, and that stretch ends at 1.24 eV. It stays under 1 from the plasmon up to 1.24 eV, which is a clear window of 0.41 eV.", "At 633 nm, by axis, ε is 6.1 + 2.0i along a, 6.1 + 2.5i along b and −0.14 + 9.6i along c. Depending on the polarisation, it reflects 20% along a, 20% along b and 42% along c, a contrast of 22 points.", "Between 0.5 and 5 eV, a small sphere of it in water absorbs with its most prominent peak at 3.24 eV, where its cross-section for each volume is 21 μm² per μm³ and ε is 2.2 + 4.2i for the polarisation that absorbs most. By 5 eV that cross-section has risen further, to 60. The sphere's plasmon needs ε₁ near −3.5 and a small ε₂.", "From 0.3 eV, the lowest energy that is looked at, to 0.54 eV the crystal is hyperbolic: ε₁ is negative for one polarisation and positive for another, and in both larger in size than ε₂. The loss matters least at 0.40 eV, where ε is 5.6 + 2.1i along a, 7.1 + 6.9i along b and −19 + 7.0i along c. Its upper end is set by the negative ε₁, and just beyond it ε is −5.8 + 6.2i along c."]}, "run_times": {"this_property": ["r²SCAN+rVV10 single point with independent-particle optics (10 atoms, 147 k-points, 168 bands, k·p interpolation between the k-points): 3.0 min on 4 vCPUs (Intel Xeon)."]}}